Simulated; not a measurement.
{"formula": "LiMnSb", "space_group": "P4/nmm", "property": "band gap", "method": {"name": "HSE06, without phonons or spin–orbit coupling, but for the values that name the coupling", "program": "dft", "known_error": "We have no test on such magnets, and in our tests on 44 magnetic insulators of 3d metals HSE06 missed the measured gap by 0.7 eV on average."}, "notes": ["Whether the gap is direct is judged in the zone of the magnetic cell, which is twice as large as the crystal's primitive cell and folds its bands.", "That is with the moments along c, and is only an estimate, since a magnet's band edges may be other states in the two methods.", "The remaining notes are on the crystal's structure and ground state.", "r²SCAN can choose the wrong magnetic order, or give one to a crystal that really has none."], "caution": "The crystal's structure or ground state is in some doubt; see the notes after the results.", "values": {"band_gap_eV": 1.28, "gap_type": "indirect", "least_direct_gap_eV": 1.8, "band_gap_with_spin_orbit_eV": 1.19}, "structure": {"origin_choice": 2, "cell": {"a": 4.522, "c": 6.615}, "sites": [["Li", "2a", 0.75, 0.25, 0], ["Mn", "2b", 0.75, 0.25, 0.5], ["Sb", "2c", 0.25, 0.25, 0.2597]], "relaxed_in": "r²SCAN", "starting_structure": "a calculated one from the Materials Project"}, "ground_state": {"method": "r²SCAN", "program": "dft", "energy_above_hull_meV_per_atom": 20, "band_gap_eV": 0.83, "band_gap_with_spin_orbit_eV": 0.73, "magnetic_order": "antiferromagnetic"}, "notes_on_the_results": {"notes": ["The gap with spin–orbit coupling is HSE06's, less the 0.09 eV that the coupling takes from the gap in r²SCAN on this structure.", "The remaining notes are on the crystal's structure and ground state.", "The crystal lies 20 meV per atom above another structure of this formula, one from our own calculations in space group P4/nmm too but with its atoms arranged differently."]}, "run_times": {"this_property": ["HSE06 single point with band energies (12 atoms, 36 k-points, bands at 2 k-points, spin-polarised): 22 s on 16 vCPUs (AMD EPYC).", "HSE06 single point (12 atoms, 36 k-points, spin-polarised): 16 s on 16 vCPUs (AMD EPYC).", "Together these used 10 vCPU-minutes."]}}